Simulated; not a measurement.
{"formula": "Cu2InGe", "space_group": "P2_1/m", "property": "plasma frequency and Fermi velocity", "method": {"name": "r²SCAN", "program": "The DFT code and BoltzTraP2 26.3.1", "known_error": "In our tests on 28 metals, its plasma frequencies missed the measured ones by 13% in the median and were mostly too high, most of all in the magnets Fe and FeSn, at 1.7 and 2.6 times the measured."}, "notes": ["BoltzTraP2 interpolated the bands from 3150 irreducible k-points. The sums over the Fermi surface are at 300 K, without spin–orbit coupling. The plasma frequency is Drude's, unscreened. All electrons are taken to have one mean free path λ, which isn't calculated. Correlations that make electrons heavier are left out."], "values": {"plasma_frequency_eV": 6.88, "rms_fermi_velocity_1e5_m_per_s": 9.89, "resistivity_times_mean_free_path_1e-16_ohm_m2": 10.9, "lowest_plasma_frequency_eV": 6.35, "highest_plasma_frequency_eV": 7.54, "resistivity_times_mean_free_path_along_best_axis_1e-16_ohm_m2": 9.2, "resistivity_times_mean_free_path_along_worst_axis_1e-16_ohm_m2": 12.1}, "structure": {"cell": {"a": 4.069, "b": 5.023, "c": 6.516, "beta": 96.67}, "sites": [["Cu", "4f", 0.2116, 0.0013, 0.2104], ["In", "2e", 0.2486, 0.25, 0.5884], ["Ge", "2e", 0.6903, 0.25, 0.1059]], "relaxed_in": "r²SCAN", "starting_structure": "a calculated one from the Alexandria database"}, "ground_state": {"method": "r²SCAN", "program": "dft", "energy_above_hull_meV_per_atom": 66, "magnetic_order": "none"}, "notes_on_the_results": {"notes": ["The plasma frequency is 7.54 eV at 3° from the normal to the bc plane, 6.69 at 3° from c and 6.35 along b, with a root mean square of 6.88. On their own k-mesh, these sums have 0.31 states per eV and atom at the Fermi level.", "The resistivity times λ is 9.20 × 10⁻¹⁶ Ω m² at 3° from the normal to the bc plane, 11.9 at 3° from c and 12.1 along b, with a harmonic mean of 10.9."]}, "run_times": {"this_property": ["r²SCAN single point with band energies, 9 runs (8 atoms, 320 k-points): from 11 s (bands at 162 k-points) to 29 s (bands at 1,050 k-points) on 16 vCPUs (AMD EPYC), summing to 2.6 min.", "BoltzTraP2, band interpolation and Boltzmann transport, 4 runs (8 atoms): from 13 s (7 bands, 162 irreducible k-points) to 80 s (8 bands, 3,150 irreducible k-points) on 4 vCPUs (AMD EPYC), summing to 2.2 min.", "Together these used 51 vCPU-minutes."]}}